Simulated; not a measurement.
{"formula": "VRhIr2", "space_group": "Amm2", "property": "optical response and colour of a metal", "method": {"name": "r²SCAN", "program": "dft", "known_error": "In our tests on 21 metals, its reflectance near 633 nm missed the measured one by 4 percentage points in the median, but by 19 to 28 in copper, TiN and AuAl₂, and in an earlier test by 38 in VN."}, "notes": ["The spectrum is that of independent particles, without local fields or spin–orbit coupling. The free electrons' damping isn't calculated, but taken as 0.1 eV. The transitions between bands are smeared by 0.1 eV, and their lifetimes, which would smooth peaks and dips, are left out.", "A reflectance is a flat surface's at normal incidence, and the colour is that of its mirror reflection in daylight. They and ε are means over polarisations. The film is free-standing and has that mean ε, and the sunlight is AM1.5G. The sphere is far smaller than the wavelength, and a value for a range is a mean over photon energy.", "The lowest plasmon is taken as the first energy at which ε₁ rises through zero with an ε₂ under 2, or under 5 if that zero is sharp."], "values": {"unscreened_plasma_energy_of_free_electrons_eV": 4.8, "least_unscreened_plasma_energy_over_polarisations_eV": 4.51, "polarisation_of_plasmon_and_onset": "along a", "lowest_plasmon_eV": null, "interband_onset_eV": null, "reflectance_percent": {"450 nm": 71, "550 nm": 68, "633 nm": 67, "650 nm": 67}, "permittivity_at_633_nm": {"ε1": 12, "ε2": 58}, "interband_ε2": {"0.5 eV": 51, "0.75 eV": 43, "1 eV": 38, "1.25 eV": 47, "1.5 eV": 54, "2 eV": 58, "3 eV": 33, "5 eV": 9.8}, "colour_CIELAB": {"L*": 86, "a*": 0, "b*": -2, "C*": 2}, "sunlight_absorbed_by_an_opaque_piece_percent": 34, "daylight_through_a_10_nm_film_percent": 6, "width_of_hyperbolic_range_eV": 0.0, "absorption_of_a_small_sphere_in_water_um2_per_um3": {"400 to 700 nm": 5.3, "700 to 1350 nm": 2.2}, "mean_interband_ε2_from_800_to_2500_nm": 45}, "structure": {"cell": {"a": 4.313, "b": 5.4, "c": 9.38}, "sites": [["V", "2a", 0, 0, 0], ["V", "2b", 0.5, 0, 0.3353], ["Rh", "4d", 0, 0.2486, 0.2518], ["Ir", "2a", 0, 0, 0.5001], ["Ir", "2b", 0.5, 0, 0.8344], ["Ir", "4e", 0.5, 0.2489, 0.0846]], "relaxed_in": "r²SCAN", "starting_structure": "a calculated one from the Open Quantum Materials Database"}, "ground_state": {"method": "r²SCAN", "program": "dft", "energy_above_hull_meV_per_atom": 0, "magnetic_order": "none"}, "notes_on_the_results": {"notes": ["The free electrons' plasma energy is 4.80 eV (5.3 along a, 4.5 along b and 4.5 along c). The plasmon is given for light polarised along a, where the crystal conducts best. That polarisation's ε₁ first rises through zero at 0.75 eV, but with an ε₂ of 33 that is too damped to count as a plasmon. That polarisation has no plasmon up to 24 eV.", "Up to 8 eV, the mean ε₂ of the transitions between bands has a local peak of 58 at 1.9 eV. For light polarised along a, the ε₂ of the transitions between bands is already over 1 at 0.3 eV, the lowest energy that is looked at, so no onset is given.", "At 633 nm, depending on the polarisation, it reflects 71% along a, 65% along b and 65% along c, a contrast of 6 points.", "The absorption of a small sphere of it in water has no strong, clear peak between 0.5 and 5 eV, but rises to 40 μm² per μm³ by 5 eV. The sphere's plasmon needs ε₁ near −3.5 and a small ε₂.", "From 2.00 eV to 2.41 eV, ε₁ is negative for one polarisation and positive for another, and that is the widest of several such stretches. But to count as hyperbolic it has to be larger in size than ε₂ in both, and no such range is 0.05 eV wide. Within that stretch it comes nearest at 2.22 eV, where ε is −10 + 59i along a, 9.1 + 52i along b and 8.2 + 54i along c."]}, "run_times": {"this_property": ["r²SCAN single point with independent-particle optics (8 atoms, 576 k-points, 288-point k-mesh for the optics, 140 bands, k·p interpolation between the k-points): 86 s on 4 vCPUs (AMD EPYC)."]}}